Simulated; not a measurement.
{"formula": "Rb2CeAcS4", "space_group": "P2/m", "property": "band gap", "method": {"name": "HSE06, without phonons or spin–orbit coupling", "program": "dft", "known_error": "We have no test on such magnets, and in our tests on 44 magnetic insulators of 3d metals HSE06 missed the measured gap by 0.7 eV on average."}, "notes": ["Spin–orbit coupling, which is left out, splits a partly filled f shell, and may change this gap markedly.", "Coordinates of k are in the reciprocal axes of the conventional cell.", "The remaining notes are on the crystal's structure and ground state.", "r²SCAN leaves the 4f electron of trivalent Ce at the Fermi level, which can make an insulator a metal. A partly filled 4f shell has several states in r²SCAN, and a calculation can end in one that is up to 0.1 eV per atom above the lowest.", "r²SCAN+rVV10 can choose the wrong magnetic order, or give one to a crystal that really has none."], "caution": "The crystal's structure or ground state is in some doubt; see the notes after the results.", "values": {"band_gap_eV": 3.19, "gap_type": "direct", "valence_top_at": "zone-boundary point k = (0.5, 0.5, −0.5)", "conduction_bottom_at": "zone-boundary point k = (0.5, 0.5, −0.5)", "least_direct_gap_eV": 3.19, "band_gap_with_spin_orbit_eV": null}, "structure": {"cell": {"a": 7.52, "b": 4.341, "c": 8.014, "beta": 108.22}, "sites": [["Rb", "1a", 0, 0, 0], ["Rb", "1e", 0.5, 0.5, 0], ["Ce", "1f", 0, 0.5, 0.5], ["Ac", "1g", 0.5, 0, 0.5], ["S", "2m", 0.2248, 0, 0.7006], ["S", "2n", 0.2556, 0.5, 0.2948]], "relaxed_in": "r²SCAN+rVV10", "starting_structure": "a calculated one from the Alexandria database"}, "ground_state": {"method": "r²SCAN+rVV10", "program": "dft", "energy_above_hull_meV_per_atom": 7, "band_gap_eV": 0.96, "band_gap_with_spin_orbit_eV": 0.9, "magnetic_order": "ferromagnetic", "kind_of_order_is_decided_in_this_method": false}, "notes_on_the_results": {"notes": ["Both edges belong to the majority spin.", "The valence bands are as high at the zone-boundary point k = (0, 0.5, 0), to within 0.01 eV.", "HSE06 with spin–orbit coupling isn't set up here for magnets. The change that the coupling makes in r²SCAN+rVV10 would leave a gap of 3.13 eV, but what it does to this partly filled shell there needn't hold in HSE06.", "The remaining notes are on the crystal's structure and ground state.", "The magnetic order is undecided, since the lowest states are too close to rank with confidence.", "The gap depends on the order: in r²SCAN+rVV10 and on the same k-points, another state, with opposed spins and no net moment, has a gap that is 0.10 eV wider."]}, "run_times": {"this_property": ["HSE06 single point with band energies (8 atoms, 45 k-points, bands at 8 k-points, spin-polarised): 6.2 min on 16 vCPUs (AMD EPYC)."]}}